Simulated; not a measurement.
{"formula": "Fe2In2O7", "space_group": "Fd-3m", "property": "Bader charges", "method": {"name": "r²SCAN+U (U = 2.5 eV on Fe), with Bader's analysis of the density", "program": "our DFT code", "known_error": "In our tests on over 100 crystals, our DFT code's and VASP's mean charges of an element differed by 0.01 e in the median, and by about 0.3 e at most, in perchlorates, where our DFT code's match a calculation with all the electrons."}, "notes": ["Sites are numbered by element in the order of the structure's list, and are given only where an element's atoms differ by 0.05 e or more.", "A Bader charge is not an oxidation state: in a salt it's usually smaller, and in an alloy it also counts how the atoms share the space.", "Our own script averages the atoms' charges, and gives any maximum of the density on a bond between two like atoms of a non-metal or metalloid to those atoms.", "Electrons between the atoms, as in an electride, count as an atom's unless the density has a maximum there.", "The remaining notes are on the crystal's structure and ground state.", "r²SCAN+U can choose the wrong magnetic order, or give one to a crystal that really has none."], "caution": "The crystal's structure or ground state is in some doubt; see the notes after the results.", "structure": {"origin_choice": 2, "cell": {"a": 9.836}, "sites": [["Fe", "16c", 0, 0, 0], ["In", "16d", 0.5, 0.5, 0.5], ["O", "8b", 0.375, 0.375, 0.375], ["O", "48f", 0.3338, 0.125, 0.125]], "relaxed_in": "r²SCAN+U (U = 2.5 eV on Fe)", "starting_structure": "a guess, made by putting other elements into another crystal's structure, and relaxing or resizing it with learned potentials"}, "values": {"mean_charges_e": {"Fe": 2.0, "In": 2.02, "O": -1.15}, "charges_of_unlike_sites_e": {"O1": -1.25, "O2": -1.13}, "mean_basin_volumes_Å3": {"Fe": 6.9, "In": 11.6, "O": 11.7}}, "ground_state": {"method": "r²SCAN+U", "program": "our DFT code", "energy_above_hull_meV_per_atom": 113, "magnetic_order": "ferromagnetic", "kind_of_order_is_decided_in_this_method": false}, "notes_on_the_results": {"notes": ["The remaining notes are on the crystal's structure and ground state.", "The magnetic order is undecided, since the lowest states are too close to rank with confidence.", "The Fe ions lie on a symmetry axis and, by a rough count from the net moment, may have their d level partly filled, and no run started from a Jahn–Teller distortion that alternates from ion to ion. So r²SCAN+U could have missed a gap that needs such a distortion, or an order of the orbitals or charges.", "The crystal comes out as a metal with its U, which suits insulators: a U favours moments, and an order of charges or orbitals that would open a gap can be missed."]}, "run_times": {"this_property": ["Our DFT code, r²SCAN+U single point with Bader charges (22 atoms, 8×8×8 k-mesh, spin-polarised): 30 s on 16 vCPUs (AMD EPYC)."]}}